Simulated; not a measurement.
{"formula": "Sr6TeSe5", "space_group": "C2/m", "property": "relaxed structure and formation energy", "method": {"name": "r²SCAN+rVV10", "program": "dft", "known_error": "On compounds with a large volume per atom in our tests, it missed measured formation enthalpies by 0.06 eV per atom and volumes by 1.7% on average. Its competing phases and elements may have used any of our builds. Put on one zero, their energies agreed within 0.13 meV per atom in nine of ten, but about one magnetic run in fifty ended in another state."}, "notes": ["A learned potential took the relaxation's first steps, and DFT finished it. No distortion of lower symmetry was looked for, except any that an order of spins or orbitals brings, so the crystal may be unstable against one.", "The values with spin–orbit coupling rest on a further run, with no atom moved. All the others leave it out.", "The hull is built from a list of measured and predicted phases of these elements, in the same method. Most of those were relaxed by a learned potential and then loosely by DFT, which in a few left the potential's cell as it was.", "A label such as Sr1 counts that element's sites, in the structure's order.", "The formation energy is relative to fcc Sr (ferromagnetic in r²SCAN+rVV10, unlike the real metal; the moments lower that metal by about 8 meV per Sr atom), trigonal Te and trigonal Se.", "Our list of phases has no other structure of this formula, so none was compared.", "The gap in r²SCAN+rVV10 is typically 20 to 30% too narrow, by our tests.", "With spin–orbit coupling a gap in r²SCAN+rVV10 is usually too narrow, so it needn't be nearer the real one than the gap without."], "values": {"formation_energy_eV_per_atom": -2.317, "energy_above_hull_meV_per_atom": 13, "cohesive_energy_eV_per_atom": 4.62, "band_gap_eV": 2.44, "gap_is_direct": false, "least_direct_gap_eV": 2.89, "density_g_per_cm3": 4.61, "volume_Å3_per_atom": 31.49, "magnetic_order": "none", "formation_energy_with_spin_orbit_eV_per_atom": -2.314, "band_gap_with_spin_orbit_eV": 2.28, "least_direct_gap_with_spin_orbit_eV": 2.77, "dimensions_of_bonding": 3, "is_polar": false, "nearest_neighbours_Å": {"Sr–Se": 3.07, "Sr–Te": 3.24}, "neighbours": {"Sr1": "5 Se (1 at 3.07 and 4 at 3.15 Å) and 1 Te at 3.25 Å [SrSe₅Te octahedron]", "Sr2": "5 Se at 3.09 to 3.18 Å and 1 Te at 3.24 Å [SrSe₅Te octahedron]", "Te": "6 Sr (4 at 3.24 and 2 at 3.25 Å)", "Se1": "6 Sr (2 at 3.07 and 4 at 3.17 Å)", "Se2": "6 Sr (4 at 3.14 and 2 at 3.15 Å)", "Se3": "6 Sr (2 at 3.09, 2 at 3.15 and 2 at 3.18 Å)"}, "lowest_mixture_of_other_formulas": [{"formula": "SrSe", "space_group": "Fm-3m", "share_of_atoms": 0.833, "formation_energy_eV_per_atom": -2.388, "structure_is_from": "the Materials Project"}, {"formula": "SrTe", "space_group": "Fm-3m", "share_of_atoms": 0.167, "formation_energy_eV_per_atom": -2.04, "structure_is_from": "the Materials Project"}], "energy_above_that_mixture_meV_per_atom": 13}, "structure": {"cell": {"a": 7.737, "b": 13.398, "c": 7.733, "beta": 109.5}, "sites": [["Sr", "4i", 0.2582, 0, 0.7443], ["Sr", "8j", 0.2432, 0.3281, 0.7456], ["Te", "2a", 0, 0, 0], ["Se", "2d", 0, 0.5, 0.5], ["Se", "4g", 0, 0.3333, 0], ["Se", "4h", 0, 0.1649, 0.5]], "relaxed_in": "r²SCAN+rVV10", "before_relaxation": {"source": "a calculated one from the Alexandria database", "space_group": "C2/m", "cell": {"a": 7.806, "b": 13.517, "c": 7.801, "beta": 109.5}, "sites": [["Sr", "4i", 0.2582, 0, 0.7443], ["Sr", "8j", 0.2434, 0.3282, 0.7458], ["Te", "2a", 0, 0, 0], ["Se", "2d", 0, 0.5, 0.5], ["Se", "4g", 0, 0.3333, 0], ["Se", "4h", 0, 0.1652, 0.5]]}}, "notes_on_the_results": {"notes": ["Through its 1 Te and 5 Se, each Sr shares edges with 12 Sr, and corners with 6 Sr (Sr–Se/Te–Sr 177 to 180°).", "The relaxed crystal is itself among the listed phases, one from Alexandria.", "No moments survive from a start with parallel spins.", "The band gap is indirect, from Γ to the zone-boundary point k = (0.5, 0.5, −0.5). The least direct gap lies at the zone-boundary point k = (0, 1, 0). Here k is in the reciprocal axes of the conventional cell."]}, "run_times": {"relaxation_and_ground_state": ["The learned potential PET-MAD, first guess at the structure, which DFT may not use (12 atoms): 13 s on 4 vCPUs (AMD EPYC).", "r²SCAN+rVV10 single point, 2 runs (12 atoms, 3×3×3 k-mesh): 19 s (spin-polarised) and 24 s on 4 vCPUs (AMD EPYC).", "r²SCAN+rVV10 single point (12 atoms, 5×5×5 k-mesh): 11 s on 16 vCPUs (AMD EPYC).", "r²SCAN+rVV10 relaxation (12 atoms, 3×3×3 k-mesh, 5 steps): 7 s on 16 vCPUs (AMD EPYC).", "r²SCAN+rVV10 single point with band energies, 2 runs (12 atoms, 3×3×3 k-mesh): 10 s (bands at 45 k-points) and 16 s (bands at 81 k-points) on 16 vCPUs (AMD EPYC).", "r²SCAN+rVV10 single point with band energies (12 atoms, 3×3×3 k-mesh, bands at 11 k-points): 12 s on 4 vCPUs (AMD EPYC).", "r²SCAN+rVV10+SOC single point with band energies, 2 runs (12 atoms, 3×3×3 k-mesh): 16 s (bands at 11 k-points) and 16 s (with a search for the band edges over many further k-points) on 16 vCPUs (AMD EPYC).", "Together these used 25 vCPU-minutes."]}}